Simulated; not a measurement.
{"formula": "ScTiRh", "space_group": "P4/nmm", "property": "relaxed structure and formation energy", "method": {"name": "r²SCAN", "program": "dft", "known_error": "On alloys and other crystals with few anions or none in our tests, it missed measured formation enthalpies by 0.05 eV per atom and volumes by 1.5% on average. Its competing phases and elements may have used any of our builds. Put on one zero, their energies agreed within 0.13 meV per atom in nine of ten, but about one magnetic run in fifty ended in another state."}, "notes": ["A learned potential took the relaxation's first steps, and DFT finished it. No distortion of lower symmetry was looked for, except any that an order of spins or orbitals brings, so the crystal may be unstable against one.", "The hull is built from a list of measured and predicted phases of these elements, in the same method. Most of those were relaxed by a learned potential and then loosely by DFT, which in a few left the potential's cell as it was.", "In our tests the cohesive energies of 22 transition metals missed by 0.4 eV per atom on average, and a compound carries its elements' errors in proportion.", "The states at the Fermi level are averaged over about 0.1 eV.", "The formation energy is relative to hcp Sc (ferromagnetic in r²SCAN, unlike the real metal; the moments lower that metal by about 40 meV per Sc atom), ω-Ti (lower in r²SCAN than its usual form) and fcc Rh.", "Our list of phases has no other structure of this formula, so none was compared.", "r²SCAN can give a metal moments that are too large, or that the real one lacks, and can choose the wrong order."], "caution": "Some of these results are doubtful; see the notes after them.", "values": {"formation_energy_eV_per_atom": -0.636, "energy_above_hull_meV_per_atom": 80, "cohesive_energy_eV_per_atom": 5.35, "band_gap_eV": 0.0, "states_at_fermi_level_per_eV_per_atom": 0.54, "unenhanced_sommerfeld_coefficient_mJ_per_K2_per_mol_of_atoms": 1.28, "density_g_per_cm3": 6.33, "volume_Å3_per_atom": 17.12, "magnetic_order": "ferromagnetic", "kind_of_order_is_decided_in_this_method": false, "net_moment_μB_per_formula_unit": 0.66, "dimensions_of_bonding": 3, "is_polar": false, "nearest_neighbours_Å": {"Ti–Rh": 2.67, "Sc–Rh": 2.79}, "neighbours": {"Sc": "4 Rh at 2.79 Å, 8 Sc (4 at 3.13 and 4 at 3.23 Å) and 1 Ti at 3.19 Å", "Ti": "5 Rh (4 at 2.67 and 1 at 3.24 Å), 8 Ti (4 at 2.82 and 4 at 3.13 Å) and 1 Sc at 3.19 Å", "Rh": "5 Ti (4 at 2.67 and 1 at 3.24 Å), 4 Sc at 2.79 Å and 4 Rh at 3.13 Å"}, "lowest_mixture_of_other_formulas": [{"formula": "ScRh", "space_group": "Pm-3m", "share_of_atoms": 0.667, "formation_energy_eV_per_atom": -1.075, "structure_is_from": "the Materials Project"}, {"formula": "Ti", "share_of_atoms": 0.333}], "energy_above_that_mixture_meV_per_atom": 80}, "structure": {"origin_choice": 2, "cell": {"a": 3.133, "c": 10.463}, "sites": [["Sc", "2c", 0.25, 0.25, 0.1122], ["Ti", "2c", 0.25, 0.25, 0.4169], ["Rh", "2c", 0.25, 0.25, 0.7262]], "relaxed_in": "r²SCAN", "before_relaxation": {"source": "a calculated one from the Alexandria database", "space_group": "P4/nmm", "origin_choice": 2, "cell": {"a": 3.083, "c": 11.244}, "sites": [["Sc", "2c", 0.25, 0.25, 0.1277], ["Ti", "2c", 0.25, 0.25, 0.4217], ["Rh", "2c", 0.25, 0.25, 0.7172]]}}, "notes_on_the_results": {"notes": ["The magnetic order is undecided, since a rougher run with opposed spins, which are slight within the atomic spheres, ended near or below parallel spins and wasn't followed up."]}, "run_times": {"relaxation_and_ground_state": ["The learned potential PET-MAD, first guess at the structure, which DFT may not use (6 atoms): 11 s on 4 vCPUs (Intel Xeon).", "r²SCAN single point, 12 runs: from 7 s (6 atoms, 324 k-points, light settings) to 40 s (6 atoms, 1,024 k-points, spin-polarised) on 4 vCPUs (Intel Xeon), summing to 3.6 min.", "r²SCAN single point, 5 runs (spin-polarised): from 10 s (12 atoms, 512 k-points) to 41 s (24 atoms, 256 k-points) on 16 vCPUs, summing to 1.8 min.", "r²SCAN relaxation, 2 runs (spin-polarised): 12 s (6 atoms, 392 k-points, 7 steps) and 96 s (24 atoms, 108 k-points, 6 steps) on 16 vCPUs.", "r²SCAN single point, 3 runs (spin-polarised, light settings): from 56 s (12 atoms, 162 k-points) to 96 s (12 atoms, 192 k-points) on 4 vCPUs (Intel Xeon), summing to 3.6 min.", "r²SCAN single point with band energies (6 atoms, 1,024 k-points, bands at 207 k-points, spin-polarised): 21 s on 16 vCPUs (Intel Xeon).", "Together these used 93 vCPU-minutes."]}}